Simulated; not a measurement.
{"step": "HfCpCl3* → Hf(cyclo[CCHCHCHCH])Cl3* + H*", "abbreviations": {"Cp": "cyclopentadienyl, C5H5"}, "face": "HfSi(210)", "about": "Part of a network of reactions for the thermal atomic layer deposition of HfSi on itself. The slab was cut from the crystal at rev-vdW-DF2's lattice (a = 6.878, b = 3.778, c = 5.234 Å), and is 6.0 Å thick, with its lowest 42% of atoms held and Si outermost. In rev-vdW-DF2 it had the lowest surface energy of 39 endings of 9 low-index faces that aren't polar, each in its smallest cell, at chemical potentials midway between those of the film's equilibria with its two neighbouring solids. In rev-vdW-DF2's tests of this slab with Cl, CO and an adatom, a finer k-mesh than the energies' moved an energy of adsorption by up to 0.004 eV (0.2%), a wider cell (where the site was the same) by 0.009 eV (0.5%), and more held layers by 0.07 eV (4.1%), where the percentages are of those energies' mean size.", "method": "Plane-wave PAW DFT in our DFT code. rev-vdW-DF2 made the structures and vibrations, from starts that learned potentials proposed, and r²SCAN+rVV10, optB88-vdW and RPBE are single points on those structures. optB88-vdW is close kin to rev-vdW-DF2, so their agreement shows little, and RPBE has no dispersion, so it binds large fragments too weakly. A star marks what is adsorbed. Each fragment is alone in its cell on a clean face, where a film that grows is crowded and rough. Energies are electronic, with no zero-point energy unless they say so. The slab is Hf24Si24, with its lowest 20 atoms held, in a cell of 1.07 nm² by 25 Å, with a dipole correction. Its k-mesh is 2×2 shifted for structures and 3×3 for energies, which are extrapolated from a Gaussian smearing of 0.2 eV. Each energy had a search for lower electronic states. rev-vdW-DF2's also tested for a magnet, and the other methods have spin only where it found one. Wavenumbers are with the slab held still, so by the reduced mass the stretch of a bond to one of its atoms is too low, by up to about half where that atom is much the lighter. Reactants and products are each at their lowest found, and apart, from runs that aren't among those timed here. For a metal complex that any cycle doses, a whole silane, H2, O2, O3 and N2O, that is only among the forms in which it lands from the gas. Free molecules and solids were relaxed in rev-vdW-DF2 too, in cells and meshes of their own, and each method has one cutoff for them and the slab. Atoms count as bonded within 1.22 times the sum of their covalent radii plus 0.1 Å, and hollows of different stacking aren't told apart.", "search": "The learned potential PET-MAD began 18 scans and 40 guesses with the bonds half made, and refined the lowest, which it also tried at 24 other places. Another learned potential climbed from 32 copies of the lowest tops. DFT tried 2 of the lowest paths, and a lower one may exist. Moves between sites and conformers are taken to be faster than the step. One calculator jumped between all these structures, which is the likely cause of any warning on its trajectory's energy.", "known_errors": ["Against 15 barriers of small molecules on Ru, Rh, Ir and NiAl, derived from measurements (three are those of functionals that match molecular beams, one of them RPBE), the mean absolute error was 0.41 eV (46% of the mean size) in rev-vdW-DF2, 0.50 (55%) in r²SCAN+rVV10, 0.35 (39%) in optB88-vdW and 0.16 (18%) in RPBE. On average rev-vdW-DF2 put the 7 from the gas 0.56 eV (77%) too low, the 5 splittings on the surface 0.29 eV (31%) too low and the 3 recombinations 0.28 eV (22%) too high. In rev-vdW-DF2, 29 differences between them of over 0.2 eV (0.87 on average) were 58% off, and 86% had the right sign. So rev-vdW-DF2 missed our pass mark (0.2 eV and 25%, with differences under 50% off and 85% right in sign). RPBE met it. Trends between faces are barely tested. No measured case had a halogen, a precursor or a large ligand, or was on Mo or a silicide.", "In all 26 whole reactions that were checked against tabulated enthalpies (of metal halides, carbonyls and RuO₄), all four methods put the way from the gaseous precursor to the film too far uphill, by a mean 1.6 to 1.9 eV a molecule (47% to 57% of the mean size). Their spread doesn't show this error, and how it's shared among the steps is unknown.", "A random 162 steps were searched again on PET-MAD alone, about three times as hard and from another seed. In rev-vdW-DF2 its top was over 0.1 eV lower (about 14% of a typical barrier) in 24, and that much higher in 11. Only 10 of the lower ones were converged saddles that lead to the products, and those were at most 0.5 eV lower.", "As a test of the program alone, VASP made r²SCAN+rVV10 single points on the same structures for 1099 steps of smaller fragments without spin. Its barriers differed from our DFT code's by a mean 0.004 eV (0.6% of their mean size), and by at most 0.03."], "outcome": "The top is a saddle that was converged on DFT's forces, with a negative curvature along its mode. DFT relaxations from its two sides gave the structures before and after it. Those could stop at 0.05 eV/Å, so either may be a shelf and no true minimum.", "top_above_the_reactants_eV": {"rev-vdW-DF2": 0.96, "r²SCAN+rVV10": 0.91, "optB88-vdW": 0.95, "RPBE": 0.89, "range": "0.07 eV, 8% of their mean size (0.05 eV without RPBE)"}, "top_above_the_free_molecule_eV": {"rev-vdW-DF2": -1.42, "r²SCAN+rVV10": -1.57, "optB88-vdW": -1.45, "RPBE": 0.42, "range": "1.99 eV, 164% of their mean size (0.15 eV without RPBE)", "signs": "differ, but only by RPBE's"}, "reaction_energy_eV": {"rev-vdW-DF2": 0.04, "r²SCAN+rVV10": 0.12, "optB88-vdW": 0.15, "RPBE": 0.54, "range": "0.50 eV, 235% of their mean size (0.11 eV without RPBE)", "signs": "agree"}, "rates": {"about": "By transition-state theory, at kT/h over the highest in free energy of the top and the two sides, with no tunnelling, diffusion or count of equivalent paths. Where two fragments meet, a constant is per site, and is to be multiplied by both coverages. The adsorbate's atoms vibrate harmonically on a rigid slab, with imaginary modes and those under 50 cm⁻¹ raised to that, which understates the entropy of what is loosely bound.", "°C": [200, 300, 400], "forward": {"rev-vdW-DF2_zero_point_change_to_the_top_eV": -0.19, "rev-vdW-DF2_prefactor_over_the_top_at_300_°C_per_s": "9.3e+12", "log10_rate_constant_per_s": {"rev-vdW-DF2": [4.8, 6.3, 7.3], "r²SCAN+rVV10": [5.2, 6.6, 7.6], "optB88-vdW": [4.8, 6.3, 7.3], "RPBE": [5.5, 6.8, 7.8], "range": [0.7, 0.5, 0.5], "range_without_RPBE": [0.4, 0.3, 0.3]}}, "backward": {"rev-vdW-DF2_zero_point_change_to_the_top_eV": -0.01, "rev-vdW-DF2_prefactor_over_the_top_at_300_°C_per_s": "3.2e+13", "log10_rate_constant_per_s": {"rev-vdW-DF2": [3.8, 5.5, 6.7], "r²SCAN+rVV10": [5.0, 6.5, 7.6], "optB88-vdW": [4.9, 6.4, 7.5], "RPBE": [9.8, 10.5, 10.9], "range": [6.0, 5.0, 4.2], "range_without_RPBE": [1.2, 1.0, 0.9]}}, "from_the_gas": {"about": "Of an ideal gas that is trapped at every collision, and then either leaves or takes this step, on 15 sites a nm².", "collisions_per_site_and_s_at_10_Pa": [4300.0, 3900.0, 3600.0], "log10_chance_per_collision": {"rev-vdW-DF2": [0.0, 0.0, 0.0], "r²SCAN+rVV10": [0.0, 0.0, 0.0], "optB88-vdW": [0.0, 0.0, 0.0], "RPBE": [-9.4, -8.7, -8.2], "range": [9.4, 8.7, 8.2], "range_without_RPBE": [0.0, 0.0, 0.0]}}}, "in_rev-vdW-DF2": {"apart": {"HfCpCl3*": "Hf to 3 Hf and 2 Si; Cl to 1 Hf (×3)", "Hf(cyclo[CCHCHCHCH])Cl3*": "Hf to 3 Hf and 2 Si; C to 1 Hf and 1 Si; C to 2 Hf; H to 1 Hf; C to 1 Hf (×3); Cl to 1 Hf (×3)", "H*": "H to 2 Hf"}, "along_the_path": {"before": {"eV_against_the_top_on_the_structures_mesh": -0.7, "parting_C10–H11_Å": 1.09, "bonded": "Hf to 1 Hf and 1 Si; Cl to 1 Hf (×2)"}, "top": {"eV_against_the_top_on_the_structures_mesh": 0.0, "parting_C10–H11_Å": 1.59, "bonded": "Hf to 2 Hf and 1 Si; C to 1 Hf; H to 2 Hf and 1 Si; Cl to 1 Hf (×2)"}, "after": {"eV_against_the_top_on_the_structures_mesh": -0.08, "parting_C10–H11_Å": 2.01, "bonded": "Hf to 2 Hf and 1 Si; C to 1 Hf; H to 2 Hf and 1 Si; Cl to 1 Hf (×2)"}}, "at_the_top": {"bonds_to_the_slab_Å": {"Hf1–Si(s)": [2.69], "Hf1–Hf(s)": [3.62, 3.7], "C10–Hf(s)": [2.44], "H11–Si(s)": [1.85], "H11–Hf(s)": [2.04, 2.25], "Cl13–Hf(s)": [2.52], "Cl14–Hf(s)": [2.54]}, "own_bonds_Å": {"Hf1–C2": 2.43, "Hf1–C4": 2.53, "C2–C4": 1.42, "Hf1–C6": 2.53, "C4–C6": 1.42, "Hf1–C8": 2.43, "C6–C8": 1.42, "Hf1–C10": 2.33, "C2–C10": 1.44, "C8–C10": 1.44, "Hf1–Cl12": 2.38, "Hf1–Cl13": 2.62, "Hf1–Cl14": 2.6}, "bader_charge_e": -1.1, "bader_charges_e": {"Hf1": 2.04, "C2": -0.17, "C4": -0.13, "C6": -0.13, "C8": -0.17, "C10": -0.52, "Cl12": -0.63, "Cl13": -0.67, "Cl14": -0.67}, "work_function_eV": {"clean": 4.4, "with_it": 4.71}, "d_band_centre_of_the_bonded_atoms_when_clean_eV": 1.39, "largest_move_of_a_slab_atom_Å": 0.19, "wavenumbers_cm-1": "790i 45 50 54 62 102 104 133 135 175 188 201 218 239 245 249 309 328 398 585 649 672 802 828 833 840 889 904 1013 1032 1055 1115 1168 1204 1278 1339 1395 1408 3118 3123 3133 3144", "structure_Å": "Hf1 0.00 0.00 2.41; C2 -0.69 -2.32 2.55; H3 -1.69 -2.58 2.20; C4 -0.36 -2.02 3.90; H5 -1.04 -1.98 4.74; C6 1.03 -1.73 3.94; H7 1.60 -1.43 4.82; C8 1.54 -1.86 2.62; H9 2.57 -1.70 2.33; C10 0.47 -2.18 1.71; H11 0.85 -3.29 0.65; Cl12 -0.33 1.49 4.23; Cl13 -2.61 0.05 2.22; Cl14 2.36 1.08 2.25; Hf(s) 0.50 -1.79 -0.69; Hf(s) -2.54 -0.33 -0.27; Si(s) -0.14 0.83 -0.15; Hf(s) -0.10 -5.01 -0.45; Si(s) 2.38 -3.99 -0.11; Hf(s) 2.64 0.83 -0.26"}}, "doubts": ["Some of these results are doubtful; see the notes after them."], "notes_on_the_results": {"doubts": ["Hf(cyclo[CCHCHCHCH])Cl3* has a ring that lies on the slab, and holds its Hf by only one carbon, so it's well on the way to splitting."]}, "run_times": ["a search for a fragment's poses with the learned potential PET-MAD (62 atoms): 663 s on 16 vCPUs (Intel Xeon).", "a search for a step's saddles with the learned potential PET-MAD (62 atoms): 462 s on 16 vCPUs (Intel Xeon).", "rev-vdW-DF2 search for a saddle and its ends in our DFT code, with the learned potential PET-MAD choosing the steps (62 atoms): 695 s on 16 vCPUs (AMD EPYC).", "rev-vdW-DF2 relaxation of a slab in our DFT code (48 atoms): 69 s on 16 vCPUs (Intel Xeon).", "rev-vdW-DF2 single point on a slab in our DFT code, with a search for lower electronic states, 3 runs (48 to 62 atoms): 46 to 770 s each on 16 vCPUs (AMD EPYC, Intel Xeon).", "r²SCAN+rVV10 single point on a slab in our DFT code, with a search for lower electronic states, 2 runs (48 to 62 atoms): 94 to 245 s each on 16 vCPUs (AMD EPYC, Intel Xeon).", "optB88-vdW single point on a slab in our DFT code, with a search for lower electronic states, 2 runs (48 to 62 atoms): 39 to 55 s each on 16 vCPUs (AMD EPYC, Intel Xeon).", "RPBE single point on a slab in our DFT code, with a search for lower electronic states, 2 runs (48 to 62 atoms): 33 to 125 s each on 16 vCPUs (AMD EPYC, Intel Xeon).", "searches for saddles and their ends with a learned potential, and not DFT (62 atoms): 24 s on one shared H100.", "rev-vdW-DF2 force constants of an adsorbate by finite differences in our DFT code, 3 runs (62 atoms): 414 to 956 s each on 16 vCPUs (AMD EPYC, Intel Xeon)."]}